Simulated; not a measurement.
{"formula": "Mg3AuZn", "space_group": "Imma", "property": "electric field gradients and quadrupole couplings", "method": {"name": "r²SCAN", "program": "dft", "known_error": "These runs use's own PAW data, which differ from the ground state's."}, "notes": ["The gradients are for atoms at rest. Vzz is the tensor's principal value of largest size. A coupling is the size of eQVzz/h, for the isotope's tabulated quadrupole moment Q (Stone, IAEA, INDC(NDS)-0833, 2021). A site's number counts its element's sites in the structure's order.", "Spin–orbit coupling is left out, which can move the gradients at and beside Au. In our tests it moved some heavy elements' by next to nothing, and Bi's in Bi₂Se₃ by over half."], "values": {"sites": {"Mg1": {"Vzz_1e21_V_per_m2": -1.48, "asymmetry": 0.21, "isotope": "25Mg", "quadrupole_coupling_size_MHz": 7.14, "highest_NQR_line_MHz": 2.13}, "Mg2": {"Vzz_1e21_V_per_m2": 1.44, "asymmetry": 0.32, "isotope": "25Mg", "quadrupole_coupling_size_MHz": 6.93, "highest_NQR_line_MHz": 2.04}, "Mg3": {"Vzz_1e21_V_per_m2": 1.85, "asymmetry": 0.63, "isotope": "25Mg", "quadrupole_coupling_size_MHz": 8.91, "highest_NQR_line_MHz": 2.51}, "Au": {"Vzz_1e21_V_per_m2": -9.0, "asymmetry": 0.47, "Vzz_axis": "at 19° to its shortest bond (to Mg)", "isotope": "197Au", "quadrupole_coupling_size_MHz": 119, "highest_NQR_line_MHz": 61.7}, "Zn1": {"Vzz_1e21_V_per_m2": 1.64, "asymmetry": 0.62, "isotope": "67Zn", "quadrupole_coupling_size_MHz": 4.85, "highest_NQR_line_MHz": 1.37}, "Zn2": {"Vzz_1e21_V_per_m2": 0.83, "asymmetry": 0.75, "isotope": "67Zn", "quadrupole_coupling_size_MHz": 2.44, "highest_NQR_line_MHz": 0.672}}}, "structure": {"cell": {"a": 4.491, "b": 13.093, "c": 13.659}, "sites": [["Mg", "8h", 0, 0.1166, 0.0016], ["Mg", "8h", 0, 0.122, 0.6664], ["Mg", "8h", 0, 0.1242, 0.3407], ["Au", "8h", 0, 0.0038, 0.1689], ["Zn", "4e", 0, 0.25, 0.5065], ["Zn", "4e", 0, 0.25, 0.8455]], "relaxed_in": "r²SCAN", "starting_structure": "a calculated one from the Alexandria database"}, "ground_state": {"method": "r²SCAN", "program": "dft", "energy_above_hull_meV_per_atom": 101, "magnetic_order": "none"}, "notes_on_the_results": {"notes": ["By Löwdin's projections in the DFT code, Au's d orbitals hold 9.84 electrons, and dxy + dx²−y² − (dxz + dyz)/2 − dz² is 0.00, with z along the axis of Vzz. These counts move charge from anions to cations, so they compare only between sites with like neighbours, and to about 0.03 electron. A positive imbalance makes Vzz more positive, but uneven p orbitals, which aren't counted, often outweigh it.", "The gradient at Au is less sure than the known error says. Those of linear gold(I) were 11 to 38% too small, and those of square-planar gold(III) up to 1.9 mm/s off, most of all where the measured one is near zero.", "At Mg1, Mg2, Mg3, Zn1 and Zn2, a coarser mesh of k-points may change the gradient by up to a quarter, or by 0.04 × 10²¹ V/m² where it is small."]}, "run_times": {"this_property": ["r²SCAN single point with electric field gradients (20 atoms, 576 k-points): 2.8 min on 4 vCPUs (Intel Xeon).", "r²SCAN single point with electric field gradients on a coarser k-mesh as a check (20 atoms, 216 k-points): 50 s on 4 vCPUs (Intel Xeon).", "r²SCAN single point (20 atoms, 216 k-points): 28 s on 16 vCPUs (Intel Xeon).", "Together these used 22 vCPU-minutes."]}}